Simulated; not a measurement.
{"formula": "MnVBr4", "space_group": "P2/m", "property": "band gap", "method": {"name": "HSE06, without phonons or spin–orbit coupling", "program": "dft", "known_error": "In our tests on 44 magnetic insulators of 3d metals, HSE06 missed the measured gap, mostly an edge of absorption, by 0.7 eV on average, and was usually too wide."}, "notes": ["Whether the gap is direct is judged in the zone of the magnetic cell, which is 4 times as large as the crystal's primitive cell and folds its bands.", "Excitations within a partly filled d shell can absorb light far below this gap.", "The remaining notes are on the crystal's structure and ground state.", "r²SCAN+U+rVV10 can choose the wrong magnetic order, or give one to a crystal that really has none."], "caution": "The crystal's structure or ground state is in some doubt; see the notes after the results.", "structure": {"cell": {"a": 6.608, "b": 3.819, "c": 6.23, "beta": 89.99}, "sites": [["Mn", "1a", 0, 0, 0], ["V", "1e", 0.5, 0.5, 0], ["Br", "2m", 0.3375, 0, 0.2406], ["Br", "2n", 0.1707, 0.5, 0.7563]], "relaxed_in": "r²SCAN+U+rVV10 (U = 1.7 eV on Mn and 1 eV on V)", "starting_structure": "a guess, made by putting other elements into another crystal's structure, and relaxing or resizing it with learned potentials"}, "values": {"band_gap_eV": 3.92, "gap_type": "indirect", "least_direct_gap_eV": 3.98, "sizes_of_the_largest_moments_within_atomic_spheres_μB": {"Mn": 4.55, "V": 2.59}}, "ground_state": {"method": "r²SCAN+U+rVV10", "program": "dft", "energy_above_hull_meV_per_atom": 0, "band_gap_eV": 3.09, "magnetic_order": "antiferromagnetic"}, "notes_on_the_results": {"notes": ["The remaining notes are on the crystal's structure and ground state.", "In its magnetic order, a distortion shifts atoms by up to 0.02 Å, which is averaged out in the structure that is given."]}, "run_times": {"this_property": ["HSE06 single point with band energies (24 atoms, 8 k-points, bands at 7 k-points, spin-polarised): 1.8 min on 16 vCPUs (Intel Xeon)."]}}